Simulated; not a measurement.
{"formula": "CePd6Cd", "space_group": "P4/mmm", "property": "electric field gradients and quadrupole couplings", "method": {"name": "r²SCAN", "program": "our DFT code", "known_error": "In our tests on 74 crystals, 83 quadrupole couplings of various elements lay typically 10% from the measured ones, and within 25% four times in five, though small ones can be far off."}, "notes": ["The gradients are for atoms at rest. Vzz is the tensor's principal value of largest size. A coupling is the size of eQVzz/h, for the isotope's tabulated quadrupole moment Q (Stone, IAEA, INDC(NDS)-0833, 2021). A site's number counts its element's sites in the structure's order.", "Spin–orbit coupling is left out, which can move the gradients at and beside Ce. In our tests it moved some heavy elements' by next to nothing, and Bi's in Bi₂Se₃ by over half.", "The remaining notes are on the crystal's structure and ground state.", "r²SCAN leaves the 4f electron of trivalent Ce at the Fermi level, which can make an insulator a metal. A partly filled 4f shell has several states in r²SCAN, and a calculation can end in one that is up to 0.1 eV per atom above the lowest."], "caution": "Some of these results are doubtful; see the notes after them.", "structure": {"cell": {"a": 5.719, "c": 4.08}, "sites": [["Ce", "1a", 0, 0, 0], ["Pd", "2f", 0, 0.5, 0], ["Pd", "4k", 0.2521, 0.2521, 0.5], ["Cd", "1c", 0.5, 0.5, 0]], "relaxed_in": "r²SCAN", "starting_structure": "a guess, made by putting other elements into another crystal's structure, and relaxing or resizing it with learned potentials"}, "values": {"sites": {"Ce": {"Vzz_1e21_V_per_m2": null}, "Pd1": {"Vzz_1e21_V_per_m2": 18.3, "asymmetry": 0.26, "Vzz_axis": "at right angles to c (towards a neighbouring Ce)", "isotope": "105Pd", "quadrupole_coupling_size_MHz": 292, "highest_NQR_line_MHz": 86.4}, "Pd2": {"Vzz_1e21_V_per_m2": -10.3, "asymmetry": 0.01, "Vzz_axis": "at right angles to c", "isotope": "105Pd", "quadrupole_coupling_size_MHz": 164, "highest_NQR_line_MHz": 49.2}, "Cd": {"Vzz_1e21_V_per_m2": 2.09, "asymmetry": 0.0}}}, "ground_state": {"method": "r²SCAN", "program": "our DFT code", "energy_above_hull_meV_per_atom": 0, "magnetic_order": "none"}, "notes_on_the_results": {"notes": ["In 10²¹ V/m², Vzz comes out as −3.86 (asymmetry 0.00) at Ce. That isn't given as a value, since the f shell may be partly filled, and this calculation can't be relied on for which of its orbitals are filled.", "By Löwdin's projections, Pd1's d orbitals hold 9.38 electrons, and dxy + dx²−y² − (dxz + dyz)/2 − dz² is +0.15, with z along the axis of Vzz; Pd2's d orbitals hold 9.38 electrons, and dxy + dx²−y² − (dxz + dyz)/2 − dz² is −0.03, with z along the axis of Vzz. These counts move charge from anions to cations, so they compare only between sites with like neighbours, and to about 0.03 electron. A positive imbalance makes Vzz more positive, but uneven p orbitals, which aren't counted, often outweigh it.", "The gradient at Pd1 and Pd2 is what is left of large parts that cancel. In our repeats of gradients over 0.3 × 10²¹ V/m² that passed our other checks, our DFT code's and VASP's sizes differed by over a quarter at 3 of 36 sites of Pd and 12 of 55 of Pt.", "At Cd, a coarser mesh of k-points may change the gradient by up to a quarter, or by 0.04 × 10²¹ V/m² where it is small.", "The remaining notes are on the crystal's structure and ground state.", "Learned potentials relaxed some other structures of this formula and put them higher, and DFT didn't calculate them, so one may still be lower."]}, "run_times": {"this_property": ["Our DFT code, r²SCAN single point with electric field gradients (8 atoms, 2,744 k-points): 48 s on 16 vCPUs (Intel Xeon).", "Our DFT code, r²SCAN single point with electric field gradients (8 atoms, 1,408 k-points): 97 s on 4 vCPUs (Intel Xeon).", "Our DFT code, r²SCAN single point (8 atoms, 648 k-points): 62 s on 4 vCPUs (Intel Xeon).", "Together these used 23 vCPU-minutes."]}}